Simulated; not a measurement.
{"formula": "K2AgSbBr6", "space_group": "P2_1/c", "property": "relaxed structure and formation energy", "method": {"name": "r²SCAN+rVV10", "program": "dft"}, "notes": ["A learned potential took the relaxation's first steps, and DFT finished it. No distortion of lower symmetry was looked for, except any that an order of spins or orbitals brings, so the crystal may be unstable against one.", "The values with spin–orbit coupling rest on a further run, with no atom moved. All the others leave it out.", "The hull is built from a list of measured and predicted phases of these elements, in the same method. Most of those were relaxed by a learned potential and then loosely by DFT, which in a few left the potential's cell as it was.", "In our tests the cohesive energies of 22 transition metals missed by 0.4 eV per atom on average, and a compound carries its elements' errors in proportion.", "A label such as Br1 counts that element's sites, in the structure's order.", "The formation energy is relative to bcc K, fcc Ag, rhombohedral Sb and solid Br₂.", "r²SCAN+rVV10 puts Cu's and Ag's filled d levels too high, so such a compound's gap is typically 1 to 2 eV too narrow, and can close."], "caution": "Some of these results are doubtful; see the notes after them.", "values": {"formation_energy_eV_per_atom": -1.17, "energy_above_hull_meV_per_atom": 0, "cohesive_energy_eV_per_atom": 2.84, "band_gap_eV": 1.71, "gap_is_direct": false, "least_direct_gap_eV": 2.32, "density_g_per_cm3": 4.19, "volume_Å3_per_atom": 31.21, "magnetic_order": "none", "formation_energy_with_spin_orbit_eV_per_atom": -1.163, "band_gap_with_spin_orbit_eV": 1.64, "least_direct_gap_with_spin_orbit_eV": 2.08, "dimensions_of_bonding": 3, "is_polar": false, "nearest_neighbours_Å": {"Ag–Br": 2.79, "Sb–Br": 2.8, "K–Br": 3.26}, "neighbours": {"K": "8 Br at 3.26 to 3.71 Å [1 more Br at 4.29 Å]", "Ag": "6 Br (2 at 2.79, 2 at 2.84 and 2 at 2.86 Å) [AgBr₆ octahedron]", "Sb": "6 Br (2 at 2.80 and 4 at 2.82 Å) [SbBr₆ octahedron]", "Br1": "1 Sb at 2.82 Å, 1 Ag at 2.86 Å (Sb–Br–Ag 144°) and 3 K (1 at 3.27, 1 at 3.42 and 1 at 3.66 Å)", "Br2": "1 Sb at 2.82 Å, 1 Ag at 2.84 Å (Sb–Br–Ag 145°) and 3 K (1 at 3.31, 1 at 3.45 and 1 at 3.71 Å)", "Br3": "1 Ag at 2.79 Å, 1 Sb at 2.80 Å (Ag–Br–Sb 147°) and 2 K at 3.26 and 3.27 Å"}, "lowest_mixture_of_other_formulas": [{"formula": "K3Sb2Br9", "space_group": "P2_1/c", "share_of_atoms": 0.7, "formation_energy_eV_per_atom": -1.264, "structure_is_by_analogy": true}, {"formula": "AgBr", "space_group": "Fm-3m", "share_of_atoms": 0.2, "formation_energy_eV_per_atom": -0.436, "structure_is_from": "the Materials Project"}, {"formula": "KBr", "space_group": "Fm-3m", "share_of_atoms": 0.1, "formation_energy_eV_per_atom": -1.979, "structure_is_from": "the Materials Project"}], "energy_above_that_mixture_meV_per_atom": 0}, "structure": {"cell": {"a": 7.343, "b": 7.926, "c": 12.903, "beta": 123.78}, "sites": [["K", "4e", 0.2129, 0.0913, 0.7483], ["Ag", "2a", 0, 0, 0], ["Sb", "2d", 0.5, 0, 0.5], ["Br", "4e", 0.1339, 0.1893, 0.4488], ["Br", "4e", 0.2691, 0.6945, 0.4511], ["Br", "4e", 0.355, 0.0191, 0.2483]], "relaxed_in": "r²SCAN+rVV10", "before_relaxation": {"source": "a calculated one from the Alexandria database", "space_group": "P2_1/c", "cell": {"a": 7.652, "b": 8.024, "c": 13.286, "beta": 124.76}, "sites": [["K", "4e", 0.2226, 0.078, 0.7482], ["Ag", "2a", 0, 0, 0], ["Sb", "2d", 0.5, 0, 0.5], ["Br", "4e", 0.1493, 0.1958, 0.4499], ["Br", "4e", 0.2598, 0.7036, 0.4517], ["Br", "4e", 0.3493, 0.0211, 0.2496]]}}, "notes_on_the_results": {"notes": ["Through its 6 Br, Ag shares corners with 6 Sb. Through its 6 Br, Sb shares corners with 6 Ag. That count leaves out K.", "Learned potentials relaxed some other structures of this formula and put them higher, and DFT didn't calculate them, so one may still be lower.", "No moments survive from a start with parallel spins.", "The band gap is indirect, from Γ to the zone-boundary point k = (0.5, 0, 0). The least direct gap lies at Γ. Here k is in the reciprocal axes of the conventional cell."], "on_the_method": {"known_error": "On compounds with a large volume per atom in our tests, it missed measured formation enthalpies by 0.06 eV per atom and volumes by 1.7% on average. Its competing phases and elements may have used any of our builds. Put on one zero, their energies agreed within 0.13 meV per atom in nine of ten, but about one magnetic run in fifty ended in another state."}}, "run_times": {"relaxation_and_ground_state": ["The learned potential PET-MAD, first guess at the structure, which DFT may not use (20 atoms): 18 s on 4 vCPUs (Intel Xeon).", "r²SCAN+rVV10 single point, 2 runs (20 atoms): 18 s (72 k-points) and 21 s (18 k-points, spin-polarised) on 16 vCPUs (Intel Xeon).", "r²SCAN+rVV10 single point (20 atoms, 12 k-points): 19 s on 4 vCPUs (Intel Xeon).", "r²SCAN+rVV10 relaxation (20 atoms, 18 k-points, 5 steps): 16 s on 16 vCPUs (Intel Xeon).", "r²SCAN+rVV10 single point with band energies, 2 runs (20 atoms, 18 k-points): 14 s (bands at 21 k-points) and 24 s (bands at 69 k-points) on 16 vCPUs (Intel Xeon).", "r²SCAN+rVV10+SOC single point with band energies (20 atoms, 12 k-points, bands at 11 k-points): 32 s on 16 vCPUs (Intel Xeon).", "Together these used 36 vCPU-minutes."]}}